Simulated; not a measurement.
{"formula": "C34H30N4O12", "space_group": "P-1", "property": "spin–orbit splittings at the band edges", "method": {"name": "r²SCAN with spin–orbit coupling", "program": "dft", "known_error": "In our tests on 11 semiconductors with no atom heavier than tellurium, r²SCAN's split-off energies were typically 5% under the measured ones (in Carrier and Wei, arXiv:cond-mat/0403409), while its gaps are usually too narrow, and its spin splittings have had only one test against measurement (Sakano et al., arXiv:1205.3005)."}, "notes": ["The bands, and so the gap, were made self-consistent with spin–orbit coupling, with no atom moved.", "The crystal has an inversion, which with time reversal keeps every level twofold, so no band's spins are split.", "Coordinates of k are in the reciprocal axes of the conventional cell."], "caution": "The crystal's structure or ground state is in some doubt; see the notes after the results.", "structure": {"cell": {"a": 6.824, "b": 10.149, "c": 11.477, "alpha": 86.27, "beta": 76.83, "gamma": 73.76}, "sites": [["C", "2i", 0.0327, 0.0606, 0.387], ["C", "2i", 0.0602, 0.1213, 0.2644], ["C", "2i", 0.0868, 0.0328, 0.5881], ["C", "2i", 0.121, 0.0937, 0.4762], ["C", "2i", 0.1118, 0.6773, 0.1928], ["C", "2i", 0.1299, 0.5411, 0.1806], ["C", "2i", 0.1667, 0.7592, 0.0923], ["C", "2i", 0.2073, 0.4798, 0.0657], ["C", "2i", 0.2435, 0.7031, 0.9805], ["C", "2i", 0.2506, 0.1938, 0.4584], ["C", "2i", 0.2668, 0.562, 0.9637], ["C", "2i", 0.3032, 0.2905, 0.9433], ["C", "2i", 0.3283, 0.149, 0.9274], ["C", "2i", 0.363, 0.3732, 0.8418], ["C", "2i", 0.4105, 0.0924, 0.8159], ["C", "2i", 0.4464, 0.3109, 0.7276], ["C", "2i", 0.4696, 0.1739, 0.7157], ["H", "2i", 0.0538, 0.7235, 0.2808], ["H", "2i", 0.0999, 0.6133, 0.4882], ["H", "2i", 0.0868, 0.4785, 0.2571], ["H", "2i", 0.1555, 0.0551, 0.6583], ["H", "2i", 0.1449, 0.8676, 0.1057], ["H", "2i", 0.1681, 0.2644, 0.1694], ["H", "2i", 0.277, 0.0896, 0.0045], ["H", "2i", 0.283, 0.7648, 0.9026], ["H", "2i", 0.2551, 0.4695, 0.489], ["H", "2i", 0.3209, 0.6331, 0.5928], ["H", "2i", 0.3709, 0.6192, 0.723], ["H", "2i", 0.4296, 0.9844, 0.8023], ["H", "2i", 0.496, 0.373, 0.6523], ["H", "2i", 0.4783, 0.7758, 0.6168], ["H", "2i", 0.4661, 0.8745, 0.3713], ["O", "2i", 0.0111, 0.0768, 0.1824], ["O", "2i", 0.1441, 0.2244, 0.2556], ["O", "2i", 0.1745, 0.3098, 0.5015], ["O", "2i", 0.2461, 0.5671, 0.4882], ["O", "2i", 0.3589, 0.6811, 0.6534], ["O", "2i", 0.4439, 0.1455, 0.4034], ["N", "2i", 0.2253, 0.3465, 0.0522], ["N", "2i", 0.3426, 0.5069, 0.8541]], "relaxed_in": "r²SCAN+rVV10", "starting_structure": "a measured one from the Crystallography Open Database"}, "values": {"r²SCAN_gap_without_the_coupling_eV": 1.84, "r²SCAN_gap_with_the_coupling_eV": 1.84, "valence_top_at": "zone-boundary point k = (0.5, 0, 0.5)", "conduction_bottom_at": "Γ", "valence_spin_splitting_meV": 0, "valence_spin_splitting_coefficient_α_eV_Å": 0, "conduction_spin_splitting_meV": 0, "conduction_spin_splitting_coefficient_α_eV_Å": 0}, "ground_state": {"method": "r²SCAN+rVV10", "program": "dft", "energy_above_hull_meV_per_atom": 186, "magnetic_order": "none"}, "notes_on_the_results": {"notes": ["Without the coupling, neither edge is a threefold level that lies clear of the other bands, so no split-off energy is given.", "The remaining notes are on the crystal's structure and ground state.", "Its volume ends 7% smaller than in the measured structure from which it began. The calculation leaves out thermal and zero-point expansion.", "In our tests on crystals of molecules, so narrow a gap in r²SCAN+rVV10 was typically 25 to 40% narrower than HSE06's, which may itself be too narrow."]}, "run_times": {"this_property": ["r²SCAN single point, 2 runs (80 atoms): 13 s (16 k-points) and 29 s (60 k-points) on 16 vCPUs (AMD EPYC).", "r²SCAN single point with band energies, 2 runs (80 atoms, 16 k-points): 51 s (bands at 51 k-points) and 89 s (bands at 80 k-points) on 16 vCPUs (Intel Xeon).", "r²SCAN+SOC single point with band energies (80 atoms, 16 k-points, with a search for the band edges over many further k-points): 71 s on 16 vCPUs (Intel Xeon).", "Together these used 67 vCPU-minutes."]}}